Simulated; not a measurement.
{"step": "Hf(N(CH3)2)(Cp)* → Hf(Cp)* + N(CH3)2*", "abbreviations": {"Cp": "cyclopentadienyl, C5H5"}, "face": "HfN(100)", "about": "Part of a network of reactions for the thermal atomic layer deposition of HfN on itself. The slab was cut from the crystal at rev-vdW-DF2's lattice (a = 4.529 Å), and is 6.9 Å thick, with its lowest 50% of atoms held and Hf and N outermost. In rev-vdW-DF2 it had the lowest surface energy of 6 endings with the film's own formula, of 6 low-index faces that aren't polar, each in its smallest cell. In rev-vdW-DF2's tests of this slab with Cl, CO and an adatom, a finer k-mesh than the energies' moved an energy of adsorption by up to 0.02 eV (1.1%), a wider cell (where the site was the same) by 0.01 eV (0.6%), and more held layers by 0.07 eV (3.0%), where the percentages are of those energies' mean size. Its low work function can bring the program's warning of density in the vacuum, but 7.5 Å more vacuum moved the energies of NH₃, NH₂ and Br by at most 0.001 eV (0.1% of their binding). Vibrations are taken on a rigid slab, so by the reduced mass the stretch of a bond to one of its N, other than H's, can be a quarter or more too low.", "method": "Plane-wave PAW DFT in our DFT code. rev-vdW-DF2 made the structures and vibrations, from starts that learned potentials proposed, and r²SCAN+rVV10, optB88-vdW and RPBE are single points on those structures. optB88-vdW is close kin to rev-vdW-DF2, so their agreement shows little, and RPBE has no dispersion, so it binds large fragments too weakly. A star marks what is adsorbed. Each fragment is alone in its cell on a clean face, where a film that grows is crowded and rough. Energies are electronic, with no zero-point energy unless they say so. The slab is Hf40N40, with its lowest 40 atoms held, in a cell of 1.03 nm² by 25 Å, with a dipole correction. Its k-mesh is 2×2 shifted for structures and 3×3 for energies, which are extrapolated from a Gaussian smearing of 0.2 eV. Each energy had a search for lower electronic states. rev-vdW-DF2's also tested for a magnet, and the other methods have spin only where it found one. Wavenumbers are with the slab held still, so by the reduced mass the stretch of a bond to one of its atoms is too low, by up to about half where that atom is much the lighter. Reactants and products are each at their lowest found, and apart, from runs that aren't among those timed here. Atoms count as bonded within 1.22 times the sum of their covalent radii plus 0.1 Å, and hollows of different stacking aren't told apart.", "search": "The learned potential PET-MAD began 18 scans and 40 guesses with the bonds half made, and refined the lowest, which it also tried at 24 other places. Another learned potential climbed from 32 copies of the lowest tops. DFT tried 4 of the lowest paths, and a lower one may exist. Moves between sites and conformers are taken to be faster than the step. One calculator jumped between all these structures, which is the likely cause of any warning on its trajectory's energy.", "known_errors": ["Against 15 barriers of small molecules on Ru, Rh, Ir and NiAl, derived from measurements (three are those of functionals that match molecular beams, one of them RPBE), the mean absolute error was 0.41 eV (46% of the mean size) in rev-vdW-DF2, 0.50 (55%) in r²SCAN+rVV10, 0.35 (39%) in optB88-vdW and 0.16 (18%) in RPBE. On average rev-vdW-DF2 put the 7 from the gas 0.56 eV (77%) too low, the 5 splittings on the surface 0.29 eV (31%) too low and the 3 recombinations 0.28 eV (22%) too high. In rev-vdW-DF2, 29 differences between them of over 0.2 eV (0.87 on average) were 58% off, and 86% had the right sign. So rev-vdW-DF2 missed our pass mark (0.2 eV and 25%, with differences under 50% off and 85% right in sign). RPBE met it. Trends between faces are barely tested. No measured case had a halogen, a precursor or a large ligand, or was on Mo or a silicide.", "In all 26 whole reactions that were checked against tabulated enthalpies (of metal halides, carbonyls and RuO₄), all four methods put the way from the gaseous precursor to the film too far uphill, by a mean 1.6 to 1.9 eV a molecule (47% to 57% of the mean size). Their spread doesn't show this error, and how it's shared among the steps is unknown.", "A random 162 steps were searched again on PET-MAD alone, about three times as hard and from another seed. In rev-vdW-DF2 its top was over 0.1 eV lower (about 14% of a typical barrier) in 24, and that much higher in 11. Only 10 of the lower ones were converged saddles that lead to the products, and those were at most 0.5 eV lower.", "As a test of the program alone, VASP made r²SCAN+rVV10 single points on the same structures for 1099 steps of smaller fragments without spin. Its barriers differed from our DFT code's by a mean 0.004 eV (0.6% of their mean size), and by at most 0.03."], "outcome": "The top is a saddle that was converged on DFT's forces, with a negative curvature along its mode. DFT relaxations from its two sides gave the structures before and after it. Those could stop at 0.05 eV/Å, so either may be a shelf and no true minimum.", "top_above_the_reactants_eV": {"rev-vdW-DF2": 1.66, "r²SCAN+rVV10": 1.72, "optB88-vdW": 1.63, "RPBE": 1.56, "range": "0.16 eV, 10% of their mean size (0.09 eV without RPBE)"}, "reaction_energy_eV": {"rev-vdW-DF2": 1.18, "r²SCAN+rVV10": 1.08, "optB88-vdW": 1.13, "RPBE": 0.46, "range": "0.72 eV, 75% of their mean size (0.10 eV without RPBE)", "signs": "agree"}, "rates": {"about": "By transition-state theory, at kT/h over the highest in free energy of the top and the two sides, with no tunnelling, diffusion or count of equivalent paths. Where two fragments meet, a constant is per site, and is to be multiplied by both coverages. The adsorbate's atoms vibrate harmonically on a rigid slab, with imaginary modes and those under 50 cm⁻¹ raised to that, which understates the entropy of what is loosely bound.", "°C": [200, 300, 400], "forward": {"rev-vdW-DF2_zero_point_change_to_the_top_eV": -0.04, "rev-vdW-DF2_prefactor_over_the_top_at_300_°C_per_s": "1.1e+13", "log10_rate_constant_per_s": {"rev-vdW-DF2": [-4.2, -1.1, 1.0], "r²SCAN+rVV10": [-4.9, -1.7, 0.5], "optB88-vdW": [-3.9, -0.9, 1.2], "RPBE": [-3.1, -0.3, 1.7], "range": [1.8, 1.4, 1.2], "range_without_RPBE": [1.0, 0.8, 0.7]}}, "backward": {"rev-vdW-DF2_zero_point_change_to_the_top_eV": -0.02, "rev-vdW-DF2_prefactor_over_the_top_at_300_°C_per_s": "2.1e+11", "log10_rate_constant_per_s": {"rev-vdW-DF2": [6.5, 7.4, 8.0], "r²SCAN+rVV10": [4.7, 5.8, 6.6], "optB88-vdW": [6.2, 7.1, 7.8], "RPBE": [-0.1, 1.9, 3.3], "range": [6.6, 5.5, 4.7], "range_without_RPBE": [1.8, 1.6, 1.4]}}}, "in_rev-vdW-DF2": {"apart": {"Hf(N(CH3)2)(Cp)*": "Hf to 4 Hf and 1 N; N to 1 Hf; C to 1 Hf", "Hf(Cp)*": "Hf to 4 Hf and 1 N", "N(CH3)2*": "N to 1 Hf"}, "along_the_path": {"before": {"eV_against_the_top_on_the_structures_mesh": -1.62, "parting_Hf1–N6_Å": 2.22, "bonded": "Hf to 4 Hf and 1 N; N to 1 Hf; C to 1 Hf"}, "top": {"eV_against_the_top_on_the_structures_mesh": 0.0, "parting_Hf1–N6_Å": 3.41, "bonded": "Hf to 4 Hf and 1 N; N to 2 Hf; C to 1 Hf"}, "after": {"eV_against_the_top_on_the_structures_mesh": -0.46, "parting_Hf1–N6_Å": 4.97, "bonded": "Hf to 4 Hf and 1 N; N to 1 Hf"}}, "at_the_top": {"bonds_to_the_slab_Å": {"Hf1–N(s)": [2.14], "Hf1–Hf(s)": [2.99, 3.12, 3.13, 3.2], "N6–Hf(s)": [2.29, 2.81], "C11–Hf(s)": [2.79]}, "own_bonds_Å": {"C2–N6": 1.47, "N6–C7": 1.46, "Hf1–C11": 2.4, "Hf1–C13": 2.48, "C11–C13": 1.44, "Hf1–C15": 2.56, "C13–C15": 1.41, "Hf1–C17": 2.55, "C15–C17": 1.42, "Hf1–C19": 2.47, "C11–C19": 1.44, "C17–C19": 1.42}, "bader_charge_e": -0.5, "bader_charges_e": {"Hf1": 0.96, "C2": 0.32, "N6": -1.17, "C7": 0.31, "C11": -0.3, "C13": -0.15, "C15": -0.14, "C17": -0.15, "C19": -0.16}, "work_function_eV": {"clean": 2.87, "with_it": 3.05}, "d_band_centre_of_the_bonded_atoms_when_clean_eV": 1.44, "largest_move_of_a_slab_atom_Å": 0.21, "wavenumbers_cm-1": "164i 42 65 75 78 87 105 116 131 138 218 237 249 249 260 280 287 471 569 580 725 744 767 796 818 851 855 898 964 981 1012 1036 1046 1062 1093 1098 1105 1178 1228 1317 1349 1362 1381 1398 1400 1407 1411 1427 1439 2800 2838 2845 2873 2918 2961 2964 3121 3130 3140 3146", "structure_Å": "Hf1 0.00 0.00 2.07; C2 -3.60 1.87 2.87; H3 -3.72 2.78 2.26; H4 -2.78 2.06 3.60; H5 -4.54 1.75 3.46; N6 -3.33 0.71 2.03; C7 -3.36 -0.47 2.90; H8 -2.59 -0.43 3.70; H9 -3.17 -1.39 2.32; H10 -4.34 -0.57 3.41; C11 2.06 -1.03 2.77; H12 2.89 -1.46 2.19; C13 1.03 -1.79 3.44; H14 0.79 -2.83 3.24; C15 0.43 -0.95 4.40; H16 -0.40 -1.23 5.06; C17 1.06 0.32 4.37; H18 0.80 1.18 4.98; C19 2.07 0.28 3.38; H20 2.75 1.09 3.11; Hf(s) 0.87 2.16 -0.02; Hf(s) 1.93 -0.92 -0.02; Hf(s) -2.24 1.10 0.06; Hf(s) -1.16 -1.99 -0.06; N(s) -0.18 0.10 -0.06; Hf(s) -5.13 0.13 -0.06"}}, "run_times": ["a search for a fragment's poses with the learned potential PET-MAD (100 atoms): 852 s on 16 vCPUs (Intel Xeon).", "a search for a step's saddles with the learned potential PET-MAD (100 atoms): 1,691 s on 16 vCPUs (AMD EPYC).", "rev-vdW-DF2 search for a saddle and its ends in our DFT code, with the learned potential PET-MAD choosing the steps, 2 runs (100 atoms): 1,835 to 2,926 s each on 16 vCPUs (Intel Xeon).", "rev-vdW-DF2 relaxation of a slab in our DFT code (80 atoms): 41 s on 16 vCPUs (AMD EPYC).", "rev-vdW-DF2 single point on a slab in our DFT code, with a search for lower electronic states, 3 runs (80 to 100 atoms): 50 to 1,589 s each on 16 vCPUs (AMD EPYC, Intel Xeon).", "r²SCAN+rVV10 single point on a slab in our DFT code, with a search for lower electronic states, 2 runs (80 to 100 atoms): 185 to 648 s each on 16 vCPUs (AMD EPYC, Intel Xeon).", "optB88-vdW single point on a slab in our DFT code, with a search for lower electronic states, 2 runs (80 to 100 atoms): 68 to 136 s each on 16 vCPUs (AMD EPYC, Intel Xeon).", "RPBE single point on a slab in our DFT code, with a search for lower electronic states, 2 runs (80 to 100 atoms): 60 to 69 s each on 16 vCPUs (AMD EPYC).", "searches for saddles and their ends with a learned potential, and not DFT (100 atoms): 28 s on one shared H100.", "rev-vdW-DF2 force constants of an adsorbate by finite differences in our DFT code, 4 runs (100 atoms): 657 to 2,820 s each on 16 vCPUs (AMD EPYC, Intel Xeon)."]}